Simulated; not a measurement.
{"formula": "BaMn2O(PO4)2", "space_group": "C2", "property": "piezoelectric response", "method": {"name": "r²SCAN+U (U = 1.7 eV on Mn), from the Berry phases and stresses of strained cells, the Born charges and the vibrations at Γ, at 0 K, with those charges from Berry phases, and with the electronic permittivity in HSE06, in its magnetic order", "program": "dft", "known_error": "In our tests of r²SCAN on three crystals like wurtzite, d₃₃ was 2 to 20% from the measured one, and a soft crystal's coefficients, or those whose electrons' and atoms' parts largely cancel, can be much further off; none of those tests was on a magnet."}, "notes": ["Perturbation theory here doesn't take r²SCAN with spin, so the electronic permittivity, on which k² and g rest in part, is HSE06's. In our tests HSE06's electronic permittivity was 5% below the measured one in MnO, and 7 to 25% below PBEsol+U's in four oxides.", "The coefficients are the independent ones of one domain, in Voigt's notation, with x along a and y in the plane of a and b. e is for a held strain, and d for a free crystal.", "The remaining notes are on the crystal's structure and ground state.", "In our tests on oxides, the gap in r²SCAN with a U missed measured ones by 0.5 eV on average, and was about as often too wide as too narrow.", "r²SCAN+U can choose the wrong magnetic order, or give one to a crystal that really has none."], "caution": "Some of these results are doubtful; see the notes after them.", "structure": {"cell": {"a": 8.942, "b": 4.941, "c": 8.478, "beta": 94.84}, "sites": [["Ba", "2a", 0, 0, 0], ["Mn", "4c", 0.1456, 0.4986, 0.6187], ["P", "4c", 0.1659, 0.4821, 0.2549], ["O", "2b", 0, 0.6779, 0.5], ["O", "4c", 0.0061, 0.4435, 0.7853], ["O", "4c", 0.2126, 0.3465, 0.4185], ["O", "4c", 0.2009, 0.787, 0.2568], ["O", "4c", 0.2527, 0.8309, 0.8671]], "relaxed_in": "r²SCAN+U (U = 1.7 eV on Mn)", "starting_structure": "a calculated one from the Materials Project"}, "values": {"largest_longitudinal_e_C_per_m2": 0.21, "largest_longitudinal_d_pC_per_N": 5.4, "largest_shear_d_pC_per_N": 14.2, "size_of_hydrostatic_d_pC_per_N": null, "largest_longitudinal_g_mV_m_per_N": 67.4, "largest_thickness_coupling_k2_percent": 0.6, "largest_shear_thickness_coupling_k2_percent": 3.7, "largest_clamped_film_e31f_C_per_m2": 0.45, "largest_harvesting_figure_GPa": 2.6, "e_C_per_m2": {"e14": -0.03, "e16": 0.02, "e21": -0.11, "e22": 0.21, "e23": -0.36, "e25": 0.06, "e34": -0.08, "e36": 0.16}, "d_pC_per_N": null, "elastic_constants_GPa": {"C11": 179, "C12": 56.8, "C13": 68.6, "C22": 105, "C23": 40.7, "C33": 63.4, "C44": 28.4, "C55": 40.1, "C66": 46.5, "C15": -12.1, "C25": 5.1, "C35": -10.1, "C46": 11.0}}, "ground_state": {"method": "r²SCAN+U", "program": "dft", "energy_above_hull_meV_per_atom": 30, "magnetic_order": "ferromagnetic", "kind_of_order_is_decided_in_this_method": false}, "notes_on_the_results": {"notes": ["Strain coefficients, for a free crystal, as calculated but too unsure to count: d₁₄ = −1.3, d₁₆ = 0.8, d₂₁ = 1.9, d₂₂ = 5.4, d₂₃ = −11.4, d₂₅ = −1.5, d₃₄ = −4.6 and d₃₆ = 4.6 pC/N.", "The longitudinal e is largest in size along b, at +0.21 C/m². Of that, −0.34 comes from the electrons with the atoms held, and +0.55 from the atoms' shifts, to which the vibration at 998 cm⁻¹ (64% O and 36% P, by kinetic energy) gives +0.57.", "A plate's most nearly longitudinal thickness vibration has a coupling k² of up to 0.6%, with the plate's normal along (x, y, z) = (−0.18, 0.49, 0.85). Along it, the static permittivity with the cell held is 8.8, and the stiffness against stretching is 84 GPa. A shear thickness vibration's k² is up to 3.7%, with the normal along (x, y, z) = (0.22, 0.78, 0.58). Its motion is along (x, y, z) = (−0.11, −0.45, 0.88), with an e of 0.23 C/m² in size and a stiffness at zero field of 18.5 GPa. The static permittivity along that normal is 8.8.", "In a film that its substrate holds in the plane, the transverse coefficient e₃₁,f, which is the charge on its faces for a stretch in the plane, is up to 0.45 C/m² in size, with the film's normal along b. With that normal, e₃₁,f is −0.45 C/m² for a stretch along (x, y, z) = (−0.23, 0.00, 0.97), against −0.22 for one across that. Of the −0.45, +0.37 comes from the electrons with the atoms held, and −0.82 from the atoms' shifts. The harvesting figure e₃₁,f²/ε is up to 2.6 GPa, with the normal along b, where the film's relative permittivity is 8.6.", "The strain coefficients d are too unsure to count one by one, since together they would change by more than a quarter with C₁₁, C₂₂, … C₆₆ each 1 GPa stiffer and the vibrations stiffer by their likely error. Most of that change comes from the vibrations, the lowest of which is at 79 cm⁻¹. The largest longitudinal d is less sensitive, and is 5.4 pC/N in size, with the field along b. A plate's largest voltage coefficient g is less sensitive, and is 67.4 mV m/N in size, with the field along b. The largest shear coefficient is less sensitive, and is 14.2 pC/N in size, with the field along (x, y, z) = (0.13, 0.83, 0.55). The hydrostatic coefficient is too unsure to count as a result, since a small error in the forces would change it by more than a quarter. For a field along the polar axis, in whichever sense gives the larger result, the least of the three principal strain coefficients is −5.4 pC/N.", "Those oversensitive figures came out as follows: the hydrostatic coefficient 4.1 pC/N.", "For comparison, the crystal was relaxed again and calculated wholly in PBEsol, with a U of 3.9 eV on Mn. Its volume there is the same. That gives a largest longitudinal e of 0.24 C/m² and d of 4.1 pC/N. That relaxation, and any run in PBEsol with phonons or Berry phases, count in this record's times, but not in its values.", "The remaining notes are on the crystal's structure and ground state.", "The magnetic order is undecided, since the lowest states are too close to rank with confidence."]}, "run_times": {"this_property": ["r²SCAN+U finite-difference Γ-point phonons with their ground state (14 atoms, 96 k-points, spin-polarised): 16 min on 16 vCPUs (AMD EPYC).", "r²SCAN+U single point with Berry-phase polarisation, 52 runs (14 atoms, spin-polarised): from 39 s (144 k-points) to 78 s (196 k-points) on 16 vCPUs (AMD EPYC), summing to 47 min.", "HSE06 single point (14 atoms, 24 k-points, spin-polarised): 2.0 min on 16 vCPUs (AMD EPYC).", "HSE06 DFPT permittivity and Born charges with their ground state (14 atoms, 24 k-points, spin-polarised): 13 min on 16 vCPUs (AMD EPYC).", "PBEsol+U single point, 4 runs (14 atoms, spin-polarised): from 11 s (30 k-points, light settings) to 15 s (48 k-points) on 4 vCPUs (AMD EPYC), summing to 52 s.", "PBEsol+U single point (14 atoms, 240 k-points, spin-polarised): 14 s on 16 vCPUs (AMD EPYC).", "PBEsol+U search for the lowest filling of the orbitals, 2 runs (14 atoms, 18 k-points, spin-polarised, light settings): 9 s each on 4 vCPUs (AMD EPYC).", "PBEsol+U relaxation (14 atoms, 48 k-points, spin-polarised, 7 steps): 16 s on 16 vCPUs (AMD EPYC).", "PBEsol+U single point with band energies, 3 runs (14 atoms, 240 k-points, spin-polarised): from 15 s (bands at 21 k-points) to 32 s (bands at 107 k-points) on 16 vCPUs (AMD EPYC), summing to 64 s.", "PBEsol+U DFPT Γ-point phonons, permittivity and Born charges with their ground state (14 atoms, 120 k-points, 240-point k-mesh for the field's response in a reduced basis, spin-polarised): 12 min on 16 vCPUs (AMD EPYC).", "PBEsol+U single point with Berry-phase polarisation, 9 runs (14 atoms, 196 k-points, spin-polarised): 35 to 68 s each on 16 vCPUs (AMD EPYC), summing to 7.0 min.", "Together these used 27 vCPU-hours."]}}